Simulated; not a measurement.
{"formula": "Bi3AlSe6", "space_group": "Cmc2_1", "property": "spin–orbit splittings at the band edges", "method": {"name": "r²SCAN with spin–orbit coupling", "program": "dft", "known_error": "In our tests on 11 semiconductors with no atom heavier than tellurium, r²SCAN's split-off energies were typically 5% under the measured ones (in Carrier and Wei, arXiv:cond-mat/0403409), while its gaps are usually too narrow, and its spin splittings have had only one test against measurement (Sakano et al., arXiv:1205.3005)."}, "notes": ["The bands, and so the gap, were made self-consistent with spin–orbit coupling, with no atom moved.", "The ground state's gap with the coupling is from another run, whose band edges were sought in another way.", "Coordinates of k are in the reciprocal axes of the conventional cell.", "The remaining notes are on the crystal's structure and ground state.", "Without spin–orbit coupling, the gap in r²SCAN+rVV10 of a compound of Pb, Bi or Po can be far wider than the real one, as it is in PbTe and Bi₂Te₃.", "With spin–orbit coupling a gap in r²SCAN+rVV10 is usually too narrow, so it needn't be nearer the real one than the gap without."], "caution": "The crystal's structure or ground state is in some doubt; see the notes after the results.", "structure": {"cell": {"a": 11.452, "b": 14.166, "c": 6.831}, "sites": [["Bi", "4a", 0, 0.1013, 0], ["Bi", "8b", 0.1845, 0.3983, 0.0919], ["Al", "4a", 0, 0.3009, 0.6327], ["Se", "4a", 0, 0.2792, 0.2896], ["Se", "4a", 0, 0.4555, 0.7748], ["Se", "8b", 0.1622, 0.0309, 0.2984], ["Se", "8b", 0.165, 0.234, 0.8008]], "relaxed_in": "r²SCAN+rVV10", "starting_structure": "a calculated one from the Alexandria database"}, "values": {"r²SCAN_gap_without_the_coupling_eV": 1.22, "r²SCAN_gap_with_the_coupling_eV": 0.84, "valence_top_at": "near k = (0.02, 0.98, 0)", "conduction_bottom_at": "near k = (0.54, 0, 0.21)", "valence_spin_splitting_meV": 3, "valence_spin_splitting_coefficient_α_eV_Å": 0.13, "conduction_spin_splitting_meV": 600}, "ground_state": {"method": "r²SCAN+rVV10", "program": "dft", "energy_above_hull_meV_per_atom": 59, "magnetic_order": "none"}, "notes_on_the_results": {"notes": ["Without the coupling, neither edge is a threefold level that lies clear of the other bands, so no split-off energy is given.", "Spins at the valence edge: the band's two branches lie 3.2 meV apart. The edge lies 0.015 Å⁻¹ from the zone-boundary point k = (0, 1, 0), where time reversal makes them meet, and under 1 meV higher than the band there. Near that point they part by 2αk, with a linear coefficient α of 0.13 eV Å along [1 0 0], 0.07 along [0 1 0], and next to nothing at right angles to both. The spins circle round the point at right angles to k, in Rashba's pattern. Their component along any one axis makes up at most 79% of their squared length, with each direction of k weighted by its splitting squared. Rashba's pattern makes up 90% of the spins' squared length, with the same weights.", "Spins at the conduction edge: the next level's spin isn't opposed to the edge's. The edge and the nearest level with an opposed spin lie 600 meV apart, with their spins along [0 1 0]. The edge is a valley away from the k-points at which time reversal makes them meet, so it has no linear coefficient.", "The remaining notes are on the crystal's structure and ground state.", "The ground state's band edges weren't searched for again with spin–orbit coupling, so its gap with that may be too wide."]}, "run_times": {"this_property": ["r²SCAN single point, 2 runs (20 atoms): 20 s (16 k-points) and 46 s (80 k-points) on 4 vCPUs (AMD EPYC).", "r²SCAN single point with band energies, 3 runs (20 atoms, 16 k-points): from 16 s (bands at 28 k-points) to 24 s (bands at 25 k-points) on 16 vCPUs (AMD EPYC), summing to 63 s.", "r²SCAN+SOC single point with band energies (20 atoms, 16 k-points, with a search for the band edges over many further k-points): 2.6 min on 16 vCPUs (AMD EPYC).", "Together these used 63 vCPU-minutes."]}}